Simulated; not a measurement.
{"formula": "Fe4Ti2O9", "space_group": "Cc", "property": "band gap and magnetic moments under pressure", "method": {"name": "r²SCAN+U (U = 2.5 eV on Fe and 1.4 eV on Ti), from cells of slightly less and more volume with the shape and atoms relaxed, at 0 K", "program": "dft", "known_error": "In our tests of r²SCAN on nine mostly stiff crystals without moments, the gap's dE/d ln V was on average 1.0 eV from the measured one and its dE/dP 7 meV per GPa, though a soft crystal's error per GPa can be many times that, and those tests say nothing of a magnet's slopes."}, "notes": ["The remaining notes are on the crystal's structure and ground state.", "In our tests on oxides, the gap in r²SCAN with a U missed measured ones by 0.5 eV on average, and was about as often too wide as too narrow.", "r²SCAN+U can choose the wrong magnetic order, or give one to a crystal that really has none."], "caution": "Some of these results are doubtful; see the notes after them.", "values": {"gap_slope_with_pressure_meV_per_GPa": -11.0, "gap_slope_with_log_volume_eV": 2.1, "least_direct_gap_slope_with_log_volume_eV": 1.97, "log_moment_slope_with_log_volume": 0.11, "hydrostatic_bulk_modulus_GPa": 191}, "structure": {"cell": {"a": 9.684, "b": 5.086, "c": 12.725, "beta": 93.93}, "sites": [["Fe", "4a", 0, 0.0061, 0], ["Fe", "4a", 0.0555, 0.0017, 0.2379], ["Fe", "4a", 0.1686, 0.4892, 0.832], ["Fe", "4a", 0.3406, -0.0125, 0.6649], ["Ti", "4a", 0.2189, 0.4895, 0.5707], ["Ti", "4a", 0.3863, 0.0024, 0.3955], ["O", "4a", 0.019, 0.1885, 0.8665], ["O", "4a", 0.0783, 0.3472, 0.4776], ["O", "4a", 0.1388, 0.1827, 0.0962], ["O", "4a", 0.191, 0.2959, 0.6889], ["O", "4a", 0.245, 0.1325, 0.3085], ["O", "4a", 0.3121, 0.3283, 0.9356], ["O", "4a", 0.3573, 0.1987, 0.5215], ["O", "4a", 0.409, 0.3731, 0.1356], ["O", "4a", 0.481, 0.1579, 0.7739]], "relaxed_in": "r²SCAN+U (U = 2.5 eV on Fe and 1.4 eV on Ti)", "starting_structure": "a calculated one from the Materials Project"}, "ground_state": {"method": "r²SCAN+U", "program": "dft", "energy_above_hull_meV_per_atom": 27, "band_gap_eV": 1.06, "magnetic_order": "antiferromagnetic"}, "notes_on_the_results": {"notes": ["With 2% less and more volume (steps of 0.02 in ln V), and the shape and atoms relaxed, in the same magnetic order, the pressure changes by +4.02 and −3.63 GPa, which is a bulk modulus of 191 GPa. Each 1% of volume changes a by 0.41%, b by 0.26% and c by 0.33%, and the angles too.", "The r²SCAN+U gap changes by −40 meV when squeezed and by +44 meV when stretched, so dE/d ln V is 2.10 eV and dE/dP is −11.0 meV per GPa.", "The least direct gap changes by −38 meV when squeezed and by +41 meV when stretched, so its dE/d ln V is 1.97 eV and its dE/dP is −10.3 meV per GPa.", "The integral of the spin density's size, which is 1.13 μB per atom, changes by −0.23% when squeezed and by +0.21% when stretched, so d ln m/d ln V is 0.11.", "Its elastic constants didn't settle whether the structure is mechanically stable, and these results are for it with its symmetry kept."]}, "run_times": {"this_property": ["r²SCAN+U relaxation in a fixed cell, 9 runs (30 atoms, 144 k-points, spin-polarised): from 8.8 min to 22 min (both of those: 6 steps) on 16 vCPUs, summing to 2.3 h.", "r²SCAN+U single point with band energies, 3 runs (30 atoms, 144 k-points, spin-polarised): from 3.5 min (bands at 85 k-points) to 4.0 min (bands at 83 k-points) on 16 vCPUs (Intel Xeon), summing to 11 min.", "Together these used 40 vCPU-hours."]}}